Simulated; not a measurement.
{"formula": "LuICl2", "space_group": "C2/m", "property": "relaxed structure and formation energy", "method": {"name": "r²SCAN+rVV10", "program": "dft", "known_error": "On layered crystals in our tests, it missed measured formation enthalpies by 0.08 eV per atom and volumes by 1.9% on average. Its competing phases and elements may have used any of our builds. Put on one zero, their energies agreed within 0.13 meV per atom in nine of ten, but about one magnetic run in fifty ended in another state."}, "notes": ["A learned potential took the relaxation's first steps, and DFT finished it. No distortion of lower symmetry was looked for, except any that an order of spins or orbitals brings, so the crystal may be unstable against one.", "The values with spin–orbit coupling rest on a further run, with no atom moved. All the others leave it out.", "The hull is built from a list of measured and predicted phases of these elements, in the same method. Most of those were relaxed by a learned potential and then loosely by DFT, which in a few left the potential's cell as it was.", "The formation energy is relative to hcp Lu (ferromagnetic in r²SCAN+rVV10, unlike the real metal; the moments lower that metal by about 25 meV per Lu atom), solid I₂ and Cl₂ molecules.", "Our list of phases has no other structure of this formula, so none was compared.", "The gap of a halide in r²SCAN+rVV10 is typically 25 to 35% too narrow, by our tests.", "With spin–orbit coupling a gap in r²SCAN+rVV10 is usually too narrow, so it needn't be nearer the real one than the gap without."], "values": {"formation_energy_eV_per_atom": -2.257, "energy_above_hull_meV_per_atom": 4, "cohesive_energy_eV_per_atom": 4.42, "band_gap_eV": 3.95, "gap_is_direct": false, "least_direct_gap_eV": 4.14, "density_g_per_cm3": 4.75, "volume_Å3_per_atom": 32.57, "magnetic_order": "none", "formation_energy_with_spin_orbit_eV_per_atom": -2.248, "band_gap_with_spin_orbit_eV": 3.73, "least_direct_gap_with_spin_orbit_eV": 3.95, "dimensions_of_bonding": 2, "is_polar": false, "nearest_neighbours_Å": {"Lu–Cl": 2.58, "Lu–I": 2.96}, "neighbours": {"Lu": "4 Cl (2 at 2.58 and 2 at 2.59 Å) and 2 I at 2.96 Å [LuCl₄I₂ octahedron, angles 83 to 95°]", "I": "2 Lu at 2.96 Å (92° apart)", "Cl": "2 Lu at 2.58 and 2.59 Å (97° apart)"}, "shortest_distances_of_other_pairs_Å": {"Lu–Lu": 3.86}, "lowest_mixture_of_other_formulas": [{"formula": "LuCl3", "space_group": "R-3", "share_of_atoms": 0.667, "formation_energy_eV_per_atom": -2.621, "structure_is_by_analogy": true}, {"formula": "LuI3", "space_group": "R-3", "share_of_atoms": 0.333, "formation_energy_eV_per_atom": -1.539, "structure_is_by_analogy": true}], "energy_above_that_mixture_meV_per_atom": 4}, "structure": {"cell": {"a": 6.582, "b": 12.537, "c": 6.434, "beta": 100.98}, "sites": [["Lu", "4g", 0, 0.1694, 0], ["I", "4i", 0.221, 0, 0.2754], ["Cl", "8j", 0.2211, 0.3122, 0.2309]], "relaxed_in": "r²SCAN+rVV10", "before_relaxation": {"source": "a guess, made by putting other elements into another crystal's structure, and relaxing or resizing it with learned potentials", "space_group": "C2/m", "cell": {"a": 6.727, "b": 12.644, "c": 6.911, "beta": 105.25}, "sites": [["Lu", "4g", 0, 0.1712, 0], ["I", "4i", 0.2193, 0, 0.2721], ["Cl", "8j", 0.238, 0.3119, 0.2146]]}}, "notes_on_the_results": {"notes": ["Through its 2 I and 4 Cl, Lu shares edges with 3 Lu.", "The strongest bonds, judged by their lengths, form layers, and the shortest contact between those is Cl–Cl at 3.75 Å.", "No moments survive from a start with parallel spins.", "The band gap is indirect, from a point near k = (0.2, 1, −0.5) to the zone-boundary point k = (0, 1, 0). The least direct gap lies at a point near k = (0.13, 1, −0.16). Here k is in the reciprocal axes of the conventional cell."]}, "run_times": {"relaxation_and_ground_state": ["The learned potential PET-MAD, first guess at the structure, which DFT may not use (8 atoms): 9 s on 4 vCPUs (AMD EPYC).", "r²SCAN+rVV10 single point, 2 runs (8 atoms): 8 s (3×3×3 k-mesh) and 11 s (36 k-points, spin-polarised) on 4 vCPUs (AMD EPYC).", "r²SCAN+rVV10 relaxation (8 atoms, 36 k-points, 8 steps): 21 s on 4 vCPUs (AMD EPYC).", "r²SCAN+rVV10 relaxation (8 atoms, 160 k-points, 2 steps): 9 s on 16 vCPUs (AMD EPYC).", "r²SCAN+rVV10 single point with band energies (8 atoms, 36 k-points, bands at 96 k-points): 5 s on 16 vCPUs (AMD EPYC).", "r²SCAN+rVV10 single point with band energies (8 atoms, 36 k-points, bands at 41 k-points): 12 s on 4 vCPUs (AMD EPYC).", "r²SCAN+rVV10+SOC single point with band energies, 2 runs (8 atoms, 3×3×3 k-mesh): 7 s (bands at 13 k-points) and 9 s (with a search for the band edges over many further k-points) on 16 vCPUs (AMD EPYC).", "Together these used 12 vCPU-minutes."]}}